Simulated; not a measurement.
{"formula": "ZrFeNiSi2", "space_group": "I-4m2", "property": "band gap", "method": {"name": "HSE06, without phonons or spin–orbit coupling", "program": "dft", "known_error": "In our tests HSE06 closed several narrow gaps, of up to 0.3 eV, and an optical one of 0.75 eV. A zero can also be false where the real crystal has a lower symmetry."}, "notes": ["The remaining notes are on the crystal's structure and ground state.", "r²SCAN puts the magnetic metals Cr, Fe and Co too low in energy beside many of their compounds, so one that has been made can seem unstable, most of all where that element is among its competing phases.", "A non-collinear magnetic order, of which none was calculated, may be lower.", "r²SCAN can give a metal moments that are too large, or that the real one lacks, and can choose the wrong order."], "caution": "The crystal's structure or ground state is in some doubt; see the notes after the results.", "structure": {"cell": {"a": 3.766, "c": 9.651}, "sites": [["Zr", "2a", 0, 0, 0], ["Fe", "2c", 0, 0.5, 0.25], ["Ni", "2d", 0, 0.5, 0.75], ["Si", "4e", 0, 0, 0.3786]], "relaxed_in": "r²SCAN", "starting_structure": "a calculated one from the Alexandria database"}, "values": {"band_gap_eV": 0.0}, "ground_state": {"method": "r²SCAN", "program": "dft", "energy_above_hull_meV_per_atom": 25, "band_gap_eV": 0.0, "magnetic_order": "antiferromagnetic"}, "notes_on_the_results": {"notes": ["The remaining notes are on the crystal's structure and ground state.", "In its magnetic order, a distortion strains the crystal by up to 0.2%, which is averaged out in the structure that is given."]}, "run_times": {"this_property": ["HSE06 single point with band energies (10 atoms, 144 k-points, bands at 10 k-points, spin-polarised): 74 s on 16 vCPUs (AMD EPYC).", "HSE06 single point (10 atoms, 144 k-points, spin-polarised): 41 s on 16 vCPUs (AMD EPYC).", "Together these used 31 vCPU-minutes."]}}